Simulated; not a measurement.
{"what": "The passage of one V atom through monolayer 1T-PtSe₂ with one Se vacancy in the upper face.", "series": ["Metals through monolayer 1T-PtSe₂ with one Se vacancy in the upper face (the metal changes)", "V through openings in monolayer 1T-PtSe₂ (the opening changes)", "V through sheets with one chalcogen vacancy in the upper face (the sheet changes)"], "method": "Plane-wave PAW DFT in our DFT code, with a smooth cutoff about 570 eV, Gaussian smearing of 0.01 eV, a dipole correction and a search for lower electronic states at each minimum and top. Structures, and every value that names no other method, are from r²SCAN+rVV10 on Γ alone, at its own lattice constant. The values of HSE06+rVV10, rev-vdW-DF2, RPBE are single points at those structures, and not their own minima or saddles. HSE06's rVV10 has our DFT code's own fitted damping. RPBE has no dispersion. Each value under energies includes the change that r²SCAN+rVV10 gave on a Γ-centred 3×3 k-mesh. The periodic cell is neutral, with one guest, and the sheet free-standing, with no substrate, metal film or field. Energies are static, with no zero-point or thermal terms, and with collinear spin and no spin–orbit coupling.", "search": "The learned potential PET-MAD-S 1.6 proposed the structures: it dropped the atom on up to ten spots of each face (or of one, where they're alike) and put it at 16 random places in the sheet, all within 2.7 Å of the defect's middle. The minima and tops given here were then relaxed in r²SCAN+rVV10, with every atom free and the cell fixed, the tops by a climbing elastic band. The atom was also dropped into the widest channel in r²SCAN+rVV10 itself. The path is the lowest over all those hops, which may be joined through copies by symmetry. Hops that looked far lower than the highest weren't climbed. No path was tried on which the atom stays behind in place of one of the sheet's, so a lower route may exist. Bands were split at their relaxed dips, which then count as stops.", "lab_check": "The barriers are unchecked, as we found no measured one for a metal's passage through a known opening. Against related measurements, mostly on supported sheets or bulk crystals, r²SCAN+rVV10 missed two of our marks. Taking a top under the free atom's energy plus 0.3 eV as passable, it gave 4 of 5 reported outcomes (3 of them inferred with DFT's help), but not the only one that was blocked, Au at bilayer silica. For K on graphene it gave a binding 46% (0.46 eV) stronger, and a height just over 7% lower, than those on graphite, against marks of 25% and 7%. It met our marks on 6 bond lengths in graphene's holes (1.2% off on average; 4 are EXAFS fits of N-doped carbon powders) and on adatoms' sites and magnetism (5 of 6 right, but not Co's site).", "known_errors": "The search can miss a lower path or minimum. A second one, with other random starts and twice the effort, moved 5 of 58 random cases' barriers by over 0.1 eV: one down by 0.4 eV (53%), and four up by 8 to 14%. Another learned potential led DFT to a barrier over 0.1 eV lower in 2 of 27 (by 4 to 5%), and to such a deeper minimum in 1 of 28 (by 7% of its binding). Cells about twice as large moved 10 barriers by 0.05 eV on average (1.5% of their mean, but 45% of the smallest), and their binding energies by up to 7%, though the cases that depend most on the k-mesh weren't among them. In 4 cases VASP, on the same structures, differed by up to 0.02 eV in the barrier (at most 8%) and up to 0.13 eV in the binding energy (29% of that one).", "definitions": "A minimum counts if the guest has pulled none of the sheet's atoms from its place and lies within 3.5 Å of the defect's axis, or else only where no other was found. A landing is the lowest such one that an atom dropped from that side relaxed into, which can lie within the sheet, or at which the proposed paths stopped at over 1.8 Å from the middle on that side, if the way from there has the same top. A barrier is the path's top over that landing, so it leaves out the energy to get away again afterwards. The binding energy is the free atom's and the empty sheet's, less that of the deepest minimum that counts, which needn't lie on the path. A height is over the sheet's middle plane, as that lies about the atom. The solid metal is bcc V.", "empty_sheet": {"cell": "Pt16Se31", "unstrained_lattice_constant_A": 3.684, "faces_are_alike": false, "widest_straight_channel_radius_to_the_nuclei_A": 2.09, "cell_moment_muB": {"r²SCAN+rVV10": 0.0, "HSE06+rVV10": 0.0, "rev-vdW-DF2": 0.0, "RPBE": 0.0}, "highest_filled_and_lowest_empty_level_from_the_upper_vacuum_eV": {"r²SCAN+rVV10": [-5.75, -4.65], "HSE06+rVV10": [-5.93, -4.52]}, "about": "This is the lowest form that was found from starts near the plain cut. One whose atoms have hopped to other sites could be lower.", "largest_move_as_the_opening_relaxed_A": 0.09}, "free_atom_moment_muB": {"r²SCAN+rVV10": 5.0, "HSE06+rVV10": 5.0, "rev-vdW-DF2": 5.0, "RPBE": 5.0}, "energies": {"barrier_from_above_eV": {"r²SCAN+rVV10": 2.54, "HSE06+rVV10": 2.34, "rev-vdW-DF2": 2.43, "RPBE": 2.27}, "barrier_from_below_eV": {"r²SCAN+rVV10": 0.36, "HSE06+rVV10": 0.51, "rev-vdW-DF2": 0.19, "RPBE": 0.22}, "binding_energy_eV": {"r²SCAN+rVV10": 5.09, "HSE06+rVV10": 4.68, "rev-vdW-DF2": 5.13, "RPBE": 4.28}, "top_over_the_free_atom_eV": {"r²SCAN+rVV10": -2.55, "HSE06+rVV10": -2.34, "rev-vdW-DF2": -2.71, "RPBE": -2.0}, "deepest_minimum_over_the_solid_metal_eV": {"r²SCAN+rVV10": -0.18}, "top_over_the_solid_metal_eV": {"r²SCAN+rVV10": 2.36}, "deepest_minimum_over_an_adatom_on_the_perfect_sheet_eV": {"r²SCAN+rVV10": -2.15, "HSE06+rVV10": -1.98, "rev-vdW-DF2": -2.05, "RPBE": -1.8}, "top_over_an_adatom_on_the_perfect_sheet_eV": {"r²SCAN+rVV10": 0.39, "HSE06+rVV10": 0.35, "rev-vdW-DF2": 0.37, "RPBE": 0.47}}, "agreement": {"barrier_from_above": "The 4 functionals span 0.27 eV (11% of r²SCAN+rVV10's value), and agree on the sign.", "binding_energy": "The 4 functionals span 0.85 eV (17% of r²SCAN+rVV10's value), and agree on the sign.", "top_over_the_free_atom": "The 4 functionals span 0.71 eV (28% of r²SCAN+rVV10's value), and agree on the sign."}, "rates": {"about": "log₁₀ of the passages a second of an atom at the upper landing, by Arrhenius's law with an assumed, and not calculated, attempt frequency of 10¹³ per second. It leaves out getting away on the far side, and the atom's leaving by easier ways.", "at_100_C": {"r²SCAN+rVV10": -21.3, "HSE06+rVV10": -18.6, "rev-vdW-DF2": -19.8, "RPBE": -17.7, "spread_in_decades": 3.6}, "at_400_C": {"r²SCAN+rVV10": -6.0, "HSE06+rVV10": -4.5, "rev-vdW-DF2": -5.2, "RPBE": -4.0, "spread_in_decades": 2.0}}, "landing_from_above": {"height_A": 1.03, "nearest_neighbours_A": {"Pt": [2.39, 2.39, 2.39]}, "guest_hirshfeld_moment_muB": 1.44, "guest_bader_charge_e": 1.26, "largest_move_of_a_sheet_atom_A": 0.18, "cell_moment_muB": {"r²SCAN+rVV10": 1.0, "HSE06+rVV10": 1.0, "rev-vdW-DF2": 1.0, "RPBE": 1.0}, "highest_filled_and_lowest_empty_level_from_the_upper_vacuum_eV": {"r²SCAN+rVV10": [-5.62, -4.47], "HSE06+rVV10": [-5.84, -4.06]}}, "landing_from_below": {"height_A": -2.02, "nearest_neighbours_A": {"Se": [2.36, 2.36, 2.36], "Pt": [2.87, 2.87, 2.87]}, "guest_hirshfeld_moment_muB": 2.5, "guest_bader_charge_e": 1.18, "largest_move_of_a_sheet_atom_A": 0.26, "cell_moment_muB": {"r²SCAN+rVV10": 5.0, "HSE06+rVV10": 5.0, "rev-vdW-DF2": 5.0, "RPBE": 5.0}, "highest_filled_and_lowest_empty_level_from_the_upper_vacuum_eV": {"r²SCAN+rVV10": [-5.08, -4.84], "HSE06+rVV10": [-5.44, -4.68]}}, "top_of_the_path": {"height_A": -1.85, "nearest_neighbours_A": {"Se": [2.32, 2.38, 2.4], "Pt": [2.77, 2.8, 2.85]}, "guest_hirshfeld_moment_muB": 2.36, "guest_bader_charge_e": 1.2, "sheet_bonds_opened": ["Pt–Se from 2.47 to 3.02 Å"], "largest_move_of_a_sheet_atom_A": 0.47, "cell_moment_muB": {"r²SCAN+rVV10": 1.0, "HSE06+rVV10": 1.0, "rev-vdW-DF2": 3.0, "RPBE": 1.0}, "about_the_moments": "On the finer k-mesh r²SCAN+rVV10 gives the cell 3.0 μB, so these moments, and the splitting of any levels, come partly from the coarser one.", "highest_filled_and_lowest_empty_level_from_the_upper_vacuum_eV": {"r²SCAN+rVV10": [-5.03, -4.74], "HSE06+rVV10": [-5.35, -4.58]}, "energy_of_bending_the_sheet_alone_eV": 1.23}, "lower_minimum_with_an_atom_of_the_sheet_out_of_its_place": {"under_the_deepest_that_counts_eV": 0.74, "height_A": -0.25, "from_the_axis_A": 2.41, "nearest_neighbours_A": {"Pt": [2.36], "Se": [2.46, 2.51, 2.51, 2.61, 2.61]}, "sheet_bonds_opened": ["Pt–Se from 2.47 to 3.25 Å", "Pt–Se from 2.50 to 3.26 Å", "Pt–Se from 2.52 to 4.81 Å", "Pt–Se from 2.47 to 3.26 Å", "Pt–Se from 2.50 to 3.27 Å"], "sheet_bonds_made": ["Pt–Pt from 3.62 to 2.60 Å", "Pt–Pt from 3.62 to 2.60 Å"]}, "path": {"about": "From above to below, in r²SCAN+rVV10, without the finer mesh. Energies count from the landing from above, and the images' include the smearing's entropy.", "steps": [{"minimum_eV": 0.0, "height_A": 1.03, "nearest_neighbours_A": {"Pt": [2.39, 2.39, 2.39]}}, {"hop": "climbed", "top_eV": 2.42, "images_height_A": [1.03, 0.25, -0.15, -1.02, -1.85, -2.08], "images_eV": [0.0, 1.12, 1.07, 1.57, 2.42, 2.19], "images_cell_moment_muB": [1.0, 1.0, 1.0, 1.0, 1.0, 1.0]}, {"minimum_eV": 2.14, "height_A": -2.02, "nearest_neighbours_A": {"Se": [2.36, 2.36, 2.36], "Pt": [2.87, 2.87, 2.87]}}], "crosses_this_far_from_the_axis_A": 0.5}, "structures": {"about": "Cartesian positions in Å, from r²SCAN+rVV10, of the guest and of 24 of the sheet's atoms about its way.", "cell": [[14.737, 0.0, 0.0], [-7.368, 12.763, 0.0], [0.0, 0.0, 17.0]], "empty": ["Pt -1.81 1.04 -0.08", "Se -1.84 -1.06 -1.37", "Se -1.80 3.12 1.31", "Se -3.71 2.14 -1.32", "Pt 1.83 -5.30 0.03", "Pt 0.00 -2.09 -0.08", "Se 1.81 -3.12 1.31", "Se 0.00 -4.29 -1.31", "Pt 1.81 1.04 -0.08", "Se 3.61 0.00 1.31", "Se 1.84 -1.06 -1.37", "Pt 0.00 4.24 -0.02", "Se 1.80 3.13 1.31", "Se 0.00 2.12 -1.37", "Pt 3.67 -2.12 -0.02", "Se 3.67 -4.26 -1.32", "Pt 5.50 1.06 0.03", "Se 5.52 -1.05 -1.32", "Pt 3.67 4.24 0.03", "Se 3.71 2.14 -1.32", "Se 1.85 5.31 -1.32", "Se -3.61 0.00 1.31", "Pt -3.67 -2.12 -0.02", "Se -1.81 -3.12 1.31"], "landing_from_above": ["V 0.00 0.00 0.99", "Pt -1.85 1.07 -0.07", "Se -1.85 -1.07 -1.37", "Se -1.82 3.15 1.32", "Se -3.84 2.22 -1.41", "Pt 1.84 -5.32 0.03", "Pt 0.00 -2.14 -0.07", "Se 1.82 -3.15 1.32", "Se 0.00 -4.43 -1.41", "Pt 1.85 1.07 -0.07", "Se 3.64 0.00 1.32", "Se 1.85 -1.07 -1.37", "Pt 0.00 4.25 -0.01", "Se 1.82 3.15 1.32", "Se 0.00 2.14 -1.36", "Pt 3.68 -2.13 -0.01", "Se 3.68 -4.26 -1.31", "Pt 5.53 1.07 0.03", "Se 5.53 -1.06 -1.31", "Pt 3.69 4.25 0.03", "Se 3.84 2.22 -1.41", "Se 1.85 5.32 -1.31", "Se -3.64 0.00 1.32", "Pt -3.68 -2.13 -0.01", "Se -1.82 -3.15 1.32"], "landing_from_below": ["V 0.00 0.00 -2.11", "Pt -1.83 1.06 -0.17", "Se -1.95 -1.12 -1.40", "Se -1.83 3.09 1.27", "Se -3.90 2.25 -1.45", "Pt 1.83 -5.32 0.02", "Pt 0.00 -2.11 -0.17", "Se 1.76 -3.13 1.27", "Se 0.00 -4.50 -1.45", "Pt 1.83 1.06 -0.17", "Se 3.59 0.04 1.27", "Se 1.95 -1.12 -1.40", "Pt 0.00 4.29 0.03", "Se 1.83 3.09 1.27", "Se 0.00 2.25 -1.40", "Pt 3.72 -2.15 0.03", "Se 3.71 -4.28 -1.28", "Pt 5.52 1.07 0.02", "Se 5.56 -1.07 -1.28", "Pt 3.69 4.25 0.02", "Se 3.90 2.25 -1.45", "Se 1.85 5.35 -1.28", "Se -3.59 0.04 1.27", "Pt -3.72 -2.15 0.03", "Se -1.76 -3.13 1.27"], "top_of_the_path": ["V 0.15 0.01 -1.97", "Pt -1.79 1.07 -0.16", "Se -1.91 -1.10 -1.44", "Se -1.83 3.10 1.31", "Se -3.86 2.24 -1.43", "Pt 1.83 -5.34 0.01", "Pt -0.01 -2.18 -0.24", "Se 1.76 -3.14 1.23", "Se -0.01 -4.56 -1.47", "Pt 1.86 1.18 -0.12", "Se 3.56 0.02 1.24", "Se 1.93 -1.43 -1.64", "Pt -0.01 4.33 0.09", "Se 1.82 3.21 1.41", "Se 0.04 2.30 -1.35", "Pt 3.70 -2.14 -0.02", "Se 3.71 -4.31 -1.30", "Pt 5.52 1.07 0.02", "Se 5.56 -1.06 -1.30", "Pt 3.67 4.24 0.06", "Se 3.80 2.21 -1.38", "Se 1.84 5.36 -1.24", "Se -3.58 0.05 1.26", "Pt -3.70 -2.13 0.01", "Se -1.75 -3.13 1.25"]}, "run_times": ["relaxation with r²SCAN+rVV10 in our DFT code (3 atoms): 9 s on 8 vCPUs (AMD EPYC).", "starting structures, relaxed by the learned potential PET-MAD-S 1.6 (47 atoms): 26 s on 4 vCPUs (AMD EPYC).", "r²SCAN+rVV10 relaxations in our DFT code, with searches for lower electronic states, 22 runs (47 to 48 atoms): 102 to 1,811 s each on 16 vCPUs (AMD EPYC, AMD EPYC 9755, Intel Xeon).", "a search for resting places and paths, by the learned potential PET-MAD-S 1.6 (48 atoms): 98 s on 8 vCPUs (Intel Xeon).", "r²SCAN+rVV10 climbing elastic band in our DFT code, with a search for lower electronic states at its top, 2 runs (48 atoms): 1,444 to 3,078 s each on 16 vCPUs (AMD EPYC, Intel Xeon).", "single points in our DFT code, with searches for lower electronic states, by r²SCAN+rVV10, rev-vdW-DF2, RPBE, 5 runs (1 to 48 atoms): 317 to 3,151 s each on 16 vCPUs (AMD EPYC, Intel Xeon, Intel Xeon 6975P-C).", "HSE06+rVV10 single point in our DFT code, started from r²SCAN+rVV10's, with searches for lower electronic states, 2 runs (48 atoms): 2,931 to 3,535 s each on 16 vCPUs (Intel Xeon).", "HSE06+rVV10 single point in our DFT code, started from r²SCAN+rVV10's, with searches for lower electronic states (48 atoms): 34 s on one H100.", "single points in our DFT code, with searches for lower electronic states, by r²SCAN+rVV10 (47 atoms): 423 s on 16 vCPUs (Intel Xeon).", "HSE06+rVV10 single point in our DFT code, started from r²SCAN+rVV10's, with searches for lower electronic states, 2 runs (1 to 47 atoms): 17 to 42 s each on one H200.", "r²SCAN+rVV10 relaxation of the solid metal in our DFT code (1 atoms): 28 s on 8 vCPUs (AMD EPYC)."]}